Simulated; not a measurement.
{"formula": "Cs3KTc2O8", "space_group": "C2/m", "property": "orbital make-up of the electronic states", "method": {"name": "r²SCAN, with Löwdin's projections of the states", "program": "our DFT code", "known_error": "In our tests on 61 crystals, our DFT code and VASP agreed within 0.05 eV on a centre and 1 point on a share nine times in ten, but another choice of orbitals often changes a share by 10 to 60% of itself, and typically moves a centre by 0.1 eV, or by 0.3 for an early metal's d and 0.7 for a metal's p."}, "notes": ["Our DFT code projects the states on free atoms' orbitals, made orthogonal by Löwdin's method, and our own script averages over energy, so counts and shares are approximate.", "A shell's centre is the mean energy of the middle 80% of its filled states, over all its element's atoms, and its marks are the means around their 10% and 90% points. Its count includes its share of the bonds, so a formally empty shell has one too.", "What a shell has below the lowest energy that is counted, as in the 2s bands of N, O and F, is left out, so its count can be short.", "Energies are from the valence-band top, and states are counted down to −12 eV, or −17 for Cs 5p and K 3p. A shell may have gaps between its marks, so its centre is a mean and needn't be a level. Weight in a distant band can pull a mark far out, and the centre too.", "The shares of the highest filled and the lowest empty state are means over any states that are degenerate with them. Those within 0.3 eV can differ, since a flatter band nearby can outweigh that state.", "The rest of the states lies in shells that aren't named, such as most elements' outer s, or in no orbital, as between the atoms. Most metals' empty p shells aren't projected on, so their neighbours' counts and shares take in part of that weight.", "The empty d shell of Cs isn't projected on, so the other atoms' shares take in part of that weight.", "These states are calculated without spin–orbit coupling, which would split Cs 5p.", "The remaining notes are on the crystal's structure and ground state.", "r²SCAN can choose the wrong magnetic order, or give one to a crystal that really has none."], "caution": "The crystal's structure or ground state is in some doubt; see the notes after the results.", "values": {"filled_shells": {"Cs 5p": {"electrons_per_atom": 5.9, "centre_eV": -9.31, "lower_mark_eV": -9.6, "upper_mark_eV": -8.5}, "K 3p": {"electrons_per_atom": 5.9, "centre_eV": -14.23, "lower_mark_eV": -14.3, "upper_mark_eV": -14.1}, "Tc 4d": {"electrons_per_atom": 4.5, "centre_eV": -6.63, "lower_mark_eV": -7.2, "upper_mark_eV": -2.7}, "O 2p": {"electrons_per_atom": 4.9, "centre_eV": -4.82, "lower_mark_eV": -6.9, "upper_mark_eV": -3.6}}, "shares_within_0.3_eV_of_the_valence_band_top_percent": {"Tc 4d": 48, "O 2p": 48, "the rest": 4}, "shares_within_0.3_eV_of_the_conduction_band_bottom_percent": {"Tc 4d": 50, "O 2p": 45, "the rest": 5}, "shares_of_the_highest_filled_state_percent": {"O 2p": 49, "Tc 4d": 48, "the rest": 3}, "shares_of_the_lowest_empty_state_percent": {"Tc 4d": 50, "O 2p": 41, "the rest": 9}, "other_spins_edge_below_the_valence_band_top_eV": 3.39, "other_spins_edge_above_the_conduction_band_bottom_eV": 0.4, "top_and_bottom_have_opposite_spins": false}, "structure": {"cell": {"a": 11.128, "b": 6.459, "c": 8.382, "beta": 90.25}, "sites": [["Cs", "2a", 0, 0, 0], ["Cs", "4i", 0.3335, 0, 0.3388], ["K", "2c", 0, 0, 0.5], ["Tc", "4i", 0.3327, 0, 0.7852], ["O", "4i", 0.1828, 0, 0.7098], ["O", "4i", 0.3227, 0, 0.9929], ["O", "8j", 0.0915, 0.2823, 0.2956]], "relaxed_in": "r²SCAN", "starting_structure": "a calculated one from the Alexandria database"}, "ground_state": {"method": "r²SCAN", "program": "our DFT code", "energy_above_hull_meV_per_atom": 0, "magnetic_order": "ferromagnetic", "kind_of_order_is_decided_in_this_method": false}, "notes_on_the_results": {"notes": ["The highest energy at which Cs 5p holds most of the states is −9.04 eV, and the next band begins 1.80 eV above that. The highest energy at which K 3p holds most of the states is −14.14 eV, and the next band begins 4.40 eV above that.", "The remaining notes are on the crystal's structure and ground state.", "The crystal's relaxation began in space group P-3m1 with 14 atoms in the primitive cell, and didn't keep that symmetry.", "The magnetic order is undecided, since the lowest states are too close to rank with confidence.", "Without a U, the gap in r²SCAN of a compound with moments on an open d shell can be several times too narrow."]}, "run_times": {"this_property": ["Our DFT code, r²SCAN single point with density of states (14 atoms, 144 k-points, 700-point k-mesh for the density of states, spin-polarised): 99 s on 16 vCPUs (Intel Xeon)."]}}